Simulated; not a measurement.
{"series": "Knocking Al, kicked with any ligands of its own, off AlN(0001), with NH₂ on three in four of the top Al atoms and NH₃ on the rest, along the normal, after a modification (1 in the cell, or 1.0 per nm²)", "what_changes": "the modifier, and with it the site", "about": "These values are gathered from the members' own records, and the series may have further members that aren't given here. A pair of members is compared in the methods that have both. The methods disagree on it if two put it in opposite orders, each by more than any stated margin, and it's otherwise too close to tell if one is within that margin. Signs are counted likewise. A percentage is null where the mean size is within the margin. Agreement between methods doesn't show that they're right.", "quantities": [{"quantity": "the least kick that takes it off, in eV", "methods_and_checks": ["Molecular dynamics in r²SCAN in VASP, on few k-points, with each threshold found to within 3%. Where surfaces are compared, each has one site, chosen for its few bonds to the host, and beside a foreign atom if any is. It needn't be the easiest site. A group's atoms all get the same velocity, and the threshold for a recoil of just one of them could be quite different. A sample was searched again in other functionals. Three thresholds in r²SCAN were checked against electron-beam damage. A threshold's largest part is the energy to free an atom, which was checked by 24 elements' cohesive energies, without zero-point or spin–orbit terms. In r²SCAN those are a mean of 0.36 eV (6%) off, and the differences between elements 0.51 eV (25%), of which 94% have the right sign. The three thresholds meet the marks that were set beforehand, and those differences miss theirs, of 20%. Neither check has a surface of this sort, so it's unchecked."], "members": [{"member": "NH₂ replaced by Cl: AlCl from atom 97, with 3 bonds to N", "note": "Al leaves. A weaker kick tears the group apart, so this doesn't show how strongly its leading atom is held. Its own record lists doubts.", "r²SCAN": 22.4}, {"member": "NH₂ replaced by F: AlF from atom 102, with 3 bonds to N", "note": "AlF(NH₂)₂ leaves. Its own record lists doubts.", "r²SCAN": 15.3}]}, {"quantity": "the frozen removal energy, in eV", "methods_and_checks": ["In VASP, on few k-points. The energy to take the kicked atoms far away with every atom frozen, theirs and the slab's, as single points on the r²SCAN structure. The slab and the free atoms are each neutral, and each the lowest that a few starting spins led to. The other methods start from r²SCAN's electronic states, and only rVV10 has long-range dispersion. Nothing relaxes, so it's more than a desorption energy. It can't be measured."], "members": [{"member": "NH₂ replaced by Cl: AlCl from atom 97, with 3 bonds to N", "note": "Its own record lists doubts.", "r²SCAN": 9.75, "r²SCAN+rVV10": 10.13, "PBEsol": 9.69, "RPBE": 7.95, "HSE06": 9.59}, {"member": "NH₂ replaced by F: AlF from atom 102, with 3 bonds to N", "note": "Its own record lists doubts.", "r²SCAN": 9.94, "r²SCAN+rVV10": 10.22, "PBEsol": 9.73, "RPBE": 8.3, "HSE06": 9.79}], "agreement": {"margin": 0.1, "all methods": {"on_each_member's_sign": {"agree": 2, "disagree": 0}, "on_each_pair's_order": {"agree": 0, "disagree": 0, "too_close_to_tell": 1}}, "r²SCAN+rVV10 against r²SCAN": {"on_each_member's_sign": {"agree": 2, "disagree": 0}, "on_each_pair's_order": {"agree": 0, "disagree": 0, "too_close_to_tell": 1}, "mean_difference": 0.33, "mean_absolute_difference_as_percent_of_the_mean_size": 3.4, "mean_absolute_difference_in_changes_between_members_as_percent_of_their_mean_size": 52.6}, "PBEsol against r²SCAN": {"on_each_member's_sign": {"agree": 2, "disagree": 0}, "on_each_pair's_order": {"agree": 0, "disagree": 0, "too_close_to_tell": 1}, "mean_difference": -0.135, "mean_absolute_difference_as_percent_of_the_mean_size": 1.4, "mean_absolute_difference_in_changes_between_members_as_percent_of_their_mean_size": 78.9}, "RPBE against r²SCAN": {"on_each_member's_sign": {"agree": 2, "disagree": 0}, "on_each_pair's_order": {"agree": 1, "disagree": 0}, "mean_difference": -1.72, "mean_absolute_difference_as_percent_of_the_mean_size": 17.5, "mean_absolute_difference_in_changes_between_members_as_percent_of_their_mean_size": 84.2}, "HSE06 against r²SCAN": {"on_each_member's_sign": {"agree": 2, "disagree": 0}, "on_each_pair's_order": {"agree": 1, "disagree": 0}, "mean_difference": -0.155, "mean_absolute_difference_as_percent_of_the_mean_size": 1.6, "mean_absolute_difference_in_changes_between_members_as_percent_of_their_mean_size": 5.3}}}]}